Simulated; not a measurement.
{"material": "amorphous Si₅₀Ba₃₃Ti₁₇ oxide", "nominal_atomic_percent": {"Ba": 12.36, "O": 62.55, "Si": 18.73, "Ti": 6.37}, "how_its_cells_were_made": "The learned potential PET-MAD-S 1.6 cooled 6 melts of about 100 atoms (starting temperature 3700 to 4300 K) at 82 to 95 K/ps, with its pressure corrected to DFT's, to 45% of their starting temperature, and then to 300 K in a few ps. VASP, in r²SCAN+rVV10 without spin, then relaxed each glass's atoms and volume at 0 K. Springs kept the hot anions from pairing. So fast a quench leaves more disorder than a real glass has, and the composition may really crystallise or unmix.", "cell": "Number 3 of 6. One cell's values scatter about the glass's.", "atoms_in_the_cell": {"Ba": 13, "O": 63, "Si": 19, "Ti": 6}, "structure": {"method": "A learned potential's quench, last relaxed in r²SCAN+rVV10 by our DFT code.", "cubic_cell_side_angstrom": 11.428, "positions_angstrom": {"Ba": [[1.42, 0.54, 5.43], [6.31, 7.62, 6.0], [4.9, 7.48, 10.34], [5.93, 3.76, 3.72], [7.69, 10.82, 9.6], [1.01, 4.23, 7.22], [9.44, 3.98, 9.28], [1.64, 2.48, 11.19], [8.67, 10.66, 3.97], [4.99, 8.66, 2.48], [10.87, 5.57, 1.05], [10.94, 8.31, 8.87], [5.29, 1.45, 7.39]], "O": [[5.88, 4.35, 10.68], [10.34, 0.26, 5.62], [0.21, 2.26, 9.05], [2.57, 0.27, 9.83], [1.52, 7.39, 11.04], [0.59, 4.99, 10.11], [4.09, 11.21, 3.22], [2.06, 6.6, 8.64], [6.59, 0.69, 2.92], [0.03, 3.77, 2.74], [0.86, 3.08, 4.92], [7.45, 9.33, 2.02], [0.58, 11.23, 8.07], [3.11, 5.3, 10.75], [4.66, 1.94, 10.47], [7.76, 0.76, 6.14], [2.21, 8.74, 6.02], [9.6, 2.78, 5.78], [1.58, 11.08, 2.89], [10.3, 11.42, 10.0], [5.98, 11.3, 0.39], [3.2, 4.71, 4.1], [3.49, 3.47, 7.14], [2.01, 4.77, 1.65], [8.89, 7.11, 5.2], [8.46, 0.79, 1.01], [3.19, 6.0, 6.42], [0.41, 9.14, 4.18], [6.77, 6.54, 3.47], [4.28, 7.28, 4.42], [3.43, 9.38, 11.43], [5.55, 4.93, 5.93], [6.44, 2.42, 0.99], [11.29, 7.58, 6.19], [3.14, 0.6, 0.9], [11.0, 1.02, 0.98], [9.94, 5.92, 7.53], [5.12, 10.7, 9.41], [9.67, 3.23, 0.45], [4.57, 8.12, 7.82], [4.24, 3.71, 1.08], [7.19, 6.02, 9.26], [9.14, 7.34, 1.91], [9.57, 6.57, 10.33], [0.73, 9.86, 11.19], [7.39, 7.72, 11.28], [10.72, 10.02, 2.1], [1.65, 8.67, 1.86], [1.65, 6.76, 4.4], [5.1, 1.5, 4.88], [2.17, 9.29, 8.69], [9.57, 1.19, 7.95], [4.26, 6.45, 1.32], [4.9, 5.29, 8.43], [9.26, 9.44, 0.04], [9.54, 2.08, 3.02], [6.96, 3.42, 8.47], [8.22, 8.41, 8.85], [2.54, 2.02, 3.01], [10.75, 5.23, 5.09], [8.81, 4.65, 3.41], [6.02, 10.22, 4.66], [3.06, 11.43, 7.22]], "Si": [[1.05, 8.04, 5.18], [5.29, 3.05, 0.02], [6.84, 0.86, 1.32], [8.33, 8.48, 1.03], [10.95, 0.85, 8.77], [3.18, 6.21, 4.72], [3.43, 5.16, 0.98], [4.33, 4.8, 6.94], [9.68, 1.95, 1.4], [2.21, 10.93, 8.45], [8.17, 7.18, 9.88], [5.47, 0.18, 4.09], [1.79, 6.02, 10.13], [6.25, 4.66, 9.12], [2.89, 0.54, 2.45], [0.73, 9.71, 2.71], [9.26, 1.24, 6.3], [10.13, 6.38, 6.03], [1.93, 8.87, 0.25]], "Ti": [[10.63, 10.73, 0.32], [1.74, 3.64, 3.42], [2.9, 7.96, 7.58], [4.25, 11.4, 10.74], [8.46, 6.42, 3.46], [10.24, 3.54, 4.17]]}}, "density": {"method": "The volume that VASP's r²SCAN+rVV10 gave after the learned potential's quench.", "known_error": "It was 4% from the measured density (root mean square) in 45 oxide glasses and dense films.", "g_per_cm3": 4.02}, "thermal_conductivity": {"method": "Calculated by the harmonic theory of Allen and Feldman, in r²SCAN+rVV10 without spin, by our plane-wave PAW DFT code. That relaxed the cell's atoms again at its volume, to 0.003 eV/Å, and found its force constants by perturbation theory, at 500 eV and Γ. They were interpolated to 4×4×4 wavevectors, with the long-ranged forces of the Born charges. A mode's diffusivity sums its couplings to the others by the heat flux, and we gave that sum's delta function a Gaussian's standard deviation of 1.2 meV, which is four spacings of the lower half of the modes. The modes have Bose–Einstein statistics, and the structure is frozen at every temperature. Anharmonicity, the long free paths of sound waves, any electrons' heat and a film's interfaces are left out.", "known_error": "It usually reads low, and it failed its check on films. For about 55 bulk oxide glasses at room temperature, it gave a median 0.8 of the measured value, and 0.65 to 1.1 for eight in ten. About a quarter of those were measured as diffusivities, which we multiplied by our own heat capacities. For 19 oxide and nitride films the median was 0.8 too, but that range was 0.5 to 1.6, and it predicted the changes between one laboratory's films no better than assuming none. In–Zn and In–Ga–Zn oxides read 0.45 to 0.75, and no oxide of Hf or Zr could be checked. Other temperatures are nearly unchecked, and the cold values can be much lower still, as Si₃N₄'s was at 100 K.", "at_300_k_w_per_m_k": 0.584, "along_x_y_and_z_at_300_k_w_per_m_k": [0.563, 0.591, 0.599], "by_temperature_w_per_m_k": {"100 K": 0.33, "150 K": 0.432, "200 K": 0.5, "250 K": 0.548, "300 K": 0.584, "400 K": 0.634, "500 K": 0.664, "600 K": 0.684}}, "dielectric_response": {"method": "Perturbation theory in r²SCAN+rVV10 by our DFT code, on a shifted 2×2×2 mesh, with the ions' part from the harmonic modes at Γ. One soft mode can dominate that part in a cell.", "known_error": "These weren't themselves checked against measurements. In 356 oxide cells both constants were a median 2% above those of a method in VASP, whose static constant erred by about 25% against measured oxides. That one was 1.6 to 1.8 times too high for five of nine films with much La or Zr, and only 0.4 to 0.6 of the four highest measured constants, those of Nb₂O₅, SrTa₂O₆, LaLuO₃ and a bismuth borate.", "electronic_dielectric_constant": 3.06, "static_dielectric_constant": 10.9, "mean_born_charges_e": {"Ba": 2.71, "O": -1.94, "Si": 3.28, "Ti": 4.16}}, "run_times": ["r²SCAN+rVV10 relaxation, perturbation theory with a field and Allen–Feldman sums in our DFT code (101 atoms): 491 s on 16 vCPUs (AMD EPYC)."]}